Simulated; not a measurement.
{"material": "amorphous SiO₂/largely crystalline HfO₂ with an oxide layer of 75% Rb and 25% U", "family": "dipole layers between amorphous silica and largely crystalline hafnia", "design": {"dopant": "Rb", "codopant": "U", "share": 25}, "added_cations_1e14_per_cm2": {"Rb": 5.44, "U": 1.81}, "method": "Learned potentials made this structure. NEP89 quenched the two films, and PET-MAD relaxed them, and then, with every mass set to 25 u, melted the middle of the stack at 5000 K, held it at 3200 K for 4.5 ps, cooled it to 1400 K in 9 ps and then to 100 K, and relaxed it. r²SCAN at 500 eV (PAW, Γ point, dipole correction) then relaxed it for up to 12 steps, towards 0.12 eV/Å. Atoms tagged 0 stayed where the potentials put them, and those tagged 2 moved as one body. The undoped stacks' and crystalline oxides' values were calculated beforehand in the DFT code, with the same PAW files. A threshold shift is the vacuum step of a blank, which is the same stack with a layer of HfO₂, less this stack's.", "check_against_measurements": "This method missed its check: for six elements, differences between mean shifts were 0.32 V off, where 0.25 was allowed and predicting no change gives 0.44. That supports a large change's direction, and not its size. The other quantities are unchecked. No measured shift was compared for Rb. No measured shift was compared for U.", "limits": "There is no silicon channel, gate metal or fixed charge, and the layer was put at the interface by hand. The potentials have no explicit long-range electrostatics. PET-MAD's energies favour large dipoles more than r²SCAN's do, so it probably exaggerates differences between layers. The slab's free faces can set its gap. The melt's height is fixed by an assumed volume for each oxide, which the added thickness mostly repeats.", "note": "This is one small glass. Its step scatters from glass to glass by 0.6 to 1.2 V, depending on the layer, so only the mean of many is a prediction. A state's shares are as the DFT code divides it among the atoms, and another division would give other shares.", "zero_of_the_shifts": "The blank only adds HfO₂ to HfO₂, which should shift nothing, yet its vacuum step lies 0.26 ± 0.05 V from that of the stack with no layer, for an unknown cause. So the zero of these shifts is unsure by about that much, and those from the blank were mostly more negative than the measured ones.", "threshold_shift_of_all_cells_V": {"mean": -1.321, "standard_error": 0.109, "cells": 113, "mean_from_the_stack_with_no_layer": -1.048}, "r2SCAN": {"vacuum_step_hafnia_less_silica_eV": -0.059, "slab_gap_eV": 1.242, "highest_filled_state_shares": {"O": 0.92, "Si": 0.06, "Hf": 0.0, "U": 0.0, "Rb": 0.02}, "lowest_empty_state_shares": {"O": 0.1, "Si": 0.0, "Hf": 0.01, "U": 0.89, "Rb": 0.0}, "threshold_shift_V": -0.488, "largest_force_left_eV_per_angstrom": 0.145, "dopants": {"Rb": {"effective_coordination_number": 5.99, "oxygen_bond_angstrom": 2.978, "share_of_its_oxygens_on_Si": 0.64, "share_of_its_oxygens_on_Hf": 0.42}, "U": {"effective_coordination_number": 4.43, "oxygen_bond_angstrom": 2.024, "share_of_its_oxygens_on_Si": 0.2, "share_of_its_oxygens_on_Hf": 0.7}}, "Si_O_Si_bridges": 43, "oxygens_on_one_Si": 10, "O_O_bonds": 0}, "structure_from_the_learned_potentials": {"cell_angstrom": [10.5, 10.5, 30.0], "elements": "O O Si Si O O O O O Si O O O Si Si Si O O Si O Si O O Si O Si O Si O O O O O O O Si Si O Si O Si Si Si O O O Si Si O Si O O O O Si O O Si O O O O O O Si O O O O O Si O Hf O O O O Hf Hf Hf O O O O O Hf O Hf O Hf O O O O Hf Hf O O Hf O O O Hf Hf Hf O O O O Hf O O Hf O O Hf Hf O O O O O O O O Hf O Hf O O O O Hf O O O Hf Hf O Hf O O Hf O U O O O U Rb Rb O O Rb Rb Rb O O O Rb O", "tags": "01011100010100111110101100111011011000000010000101000001101110110101001122121222111121212111222212121112122211222112112212211112111212212221121211111111111111111", "positions_angstrom": [[4.548, 9.423, 6.391], [9.876, 3.56, 9.428], [1.286, 8.733, 9.0], [0.672, 2.637, 9.785], [9.619, 10.214, 18.441], [2.853, 3.132, 12.392], [8.358, 1.677, 8.561], [8.595, 7.397, 7.854], [8.01, 4.345, 7.666], [4.395, 6.787, 10.384], [7.079, 8.586, 5.901], [0.333, 1.658, 11.028], [4.397, 6.359, 8.778], [4.321, 5.8, 7.281], [5.38, 2.323, 14.35], [10.361, 0.928, 17.628], [9.192, 8.746, 10.196], [7.633, 5.236, 12.304], [7.466, 6.545, 11.36], [0.946, 1.65, 8.543], [9.358, 7.411, 9.278], [2.76, 8.645, 8.312], [5.999, 1.336, 9.83], [3.206, 1.505, 12.406], [8.089, 6.135, 5.675], [7.242, 4.876, 6.322], [6.579, 1.586, 15.11], [4.5, 1.977, 9.817], [4.085, 0.633, 16.482], [6.336, 0.711, 5.419], [3.863, 8.155, 10.868], [3.43, 5.613, 11.216], [6.229, 2.314, 7.458], [4.664, 3.279, 15.46], [4.304, 1.303, 13.574], [0.662, 1.818, 6.932], [0.393, 9.435, 6.325], [3.767, 2.085, 8.393], [6.037, 2.273, 5.861], [2.039, 2.406, 6.356], [8.977, 3.139, 8.13], [6.831, 1.205, 8.459], [0.761, 0.154, 11.519], [0.237, 0.528, 6.026], [6.647, 10.227, 7.838], [4.456, 2.57, 5.72], [3.451, 2.866, 6.975], [9.493, 8.438, 11.821], [1.895, 8.942, 5.883], [3.183, 4.054, 11.038], [9.952, 2.892, 6.847], [6.951, 3.549, 5.349], [3.434, 4.455, 7.258], [9.718, 8.455, 5.732], [8.378, 7.651, 6.267], [8.514, 3.107, 13.611], [1.864, 3.685, 10.127], [3.227, 8.516, 6.738], [9.952, 10.0, 12.259], [6.932, 3.646, 17.253], [1.923, 0.519, 12.653], [3.613, 6.975, 6.411], [3.685, 1.108, 10.907], [4.55, 3.486, 10.375], [6.135, 9.835, 6.34], [8.603, 6.279, 10.191], [0.512, 7.299, 9.176], [0.08, 7.445, 12.329], [0.296, 9.447, 7.938], [5.799, 5.492, 6.715], [7.273, 4.124, 13.391], [1.315, 9.684, 10.348], [1.437, 0.131, 23.121], [5.272, 8.886, 22.642], [4.659, 6.423, 15.758], [0.069, 0.135, 24.594], [3.956, 7.093, 20.491], [9.274, 1.881, 24.221], [1.436, 7.131, 23.12], [9.274, 8.88, 24.224], [1.146, 0.39, 16.795], [1.496, 8.893, 18.905], [6.865, 8.927, 19.032], [9.225, 3.767, 20.806], [5.317, 7.134, 24.6], [7.51, 6.997, 19.119], [8.129, 0.131, 24.65], [4.894, 5.4, 20.642], [2.549, 1.881, 22.837], [10.356, 5.56, 20.385], [6.036, 1.684, 18.929], [1.241, 3.394, 20.961], [0.07, 7.134, 24.595], [8.129, 3.632, 24.648], [4.021, 8.88, 24.225], [6.686, 7.132, 23.126], [1.155, 5.103, 18.962], [0.022, 5.387, 22.637], [7.652, 3.718, 19.47], [7.797, 1.882, 22.838], [9.958, 4.278, 15.798], [7.931, 7.906, 12.197], [4.792, 2.219, 17.378], [1.436, 3.632, 23.12], [5.023, 8.795, 20.428], [8.128, 7.13, 24.651], [5.317, 0.133, 24.599], [7.798, 5.382, 22.837], [9.31, 7.512, 19.901], [4.759, 1.621, 20.582], [7.8, 8.881, 22.838], [5.318, 3.633, 24.6], [4.021, 5.381, 24.226], [0.616, 2.051, 18.673], [4.424, 8.97, 18.457], [4.022, 1.88, 24.227], [7.755, 0.183, 19.496], [6.508, 7.044, 20.935], [0.022, 8.886, 22.638], [5.271, 5.386, 22.643], [3.872, 10.399, 20.716], [0.069, 3.633, 24.593], [2.876, 3.632, 24.648], [9.353, 1.564, 16.539], [1.092, 0.275, 20.999], [10.216, 1.884, 20.609], [6.401, 3.666, 21.012], [6.686, 0.13, 23.127], [6.37, 0.196, 21.007], [6.056, 5.361, 18.986], [1.022, 7.163, 21.06], [2.877, 0.131, 24.649], [8.494, 3.153, 15.709], [0.022, 1.886, 22.636], [2.55, 8.882, 22.834], [9.084, 0.036, 20.917], [9.273, 5.381, 24.222], [6.685, 3.632, 23.126], [5.27, 1.887, 22.642], [2.258, 3.453, 19.183], [8.592, 1.995, 19.192], [2.876, 7.131, 24.647], [0.181, 9.004, 20.454], [2.549, 5.382, 22.836], [5.743, 5.245, 16.619], [5.932, 3.242, 13.069], [8.739, 5.333, 18.961], [3.836, 3.644, 20.491], [2.801, 9.867, 17.691], [2.673, 8.035, 13.287], [6.092, 9.175, 16.009], [7.08, 4.758, 14.88], [3.814, 3.974, 17.744], [0.389, 6.732, 16.845], [7.443, 0.704, 12.314], [1.732, 2.767, 15.329], [3.397, 1.642, 18.808], [5.979, 6.538, 10.813], [7.069, 6.752, 17.086], [10.497, 4.826, 12.389], [2.675, 8.604, 16.267]]}, "structure_after_r2SCAN": {"cell_angstrom": [10.5, 10.5, 30.0], "elements": "O O Si Si O O O O O Si O O O Si Si Si O O Si O Si O O Si O Si O Si O O O O O O O Si Si O Si O Si Si Si O O O Si Si O Si O O O O Si O O Si O O O O O O Si O O O O O Si O Hf O O O O Hf Hf Hf O O O O O Hf O Hf O Hf O O O O Hf Hf O O Hf O O O Hf Hf Hf O O O O Hf O O Hf O O Hf Hf O O O O O O O O Hf O Hf O O O O Hf O O O Hf Hf O Hf O O Hf O U O O O U Rb Rb O O Rb Rb Rb O O O Rb O", "tags": "01011100010100111110101100111011011000000010000101000001101110110101001122121222111121212111222212121112122211222112112212211112111212212221121211111111111111111", "positions_angstrom": [[4.548, 9.423, 6.391], [9.87, 3.56, 9.423], [1.286, 8.733, 9.0], [0.646, 2.62, 9.798], [9.218, 9.888, 17.77], [2.857, 3.071, 12.415], [8.358, 1.677, 8.561], [8.595, 7.397, 7.854], [8.01, 4.345, 7.666], [4.383, 6.756, 10.394], [7.079, 8.586, 5.901], [0.259, 1.621, 11.01], [4.397, 6.359, 8.778], [4.321, 5.8, 7.281], [5.355, 2.074, 14.288], [10.309, 0.53, 17.372], [9.143, 8.689, 10.208], [7.545, 5.107, 12.279], [7.455, 6.444, 11.358], [0.946, 1.65, 8.543], [9.354, 7.367, 9.286], [2.76, 8.645, 8.312], [5.987, 1.329, 9.824], [3.157, 1.433, 12.374], [8.089, 6.135, 5.675], [7.242, 4.876, 6.322], [6.536, 1.298, 15.026], [4.484, 1.961, 9.819], [4.12, 0.142, 16.373], [6.336, 0.711, 5.419], [3.851, 8.128, 10.866], [3.43, 5.578, 11.229], [6.229, 2.314, 7.458], [4.622, 2.937, 15.451], [4.257, 1.102, 13.502], [0.662, 1.818, 6.932], [0.393, 9.435, 6.325], [3.767, 2.085, 8.393], [6.037, 2.273, 5.861], [2.039, 2.406, 6.356], [8.977, 3.139, 8.13], [6.831, 1.205, 8.459], [0.685, 0.124, 11.514], [0.237, 0.528, 6.026], [6.647, 10.227, 7.838], [4.456, 2.57, 5.72], [3.451, 2.866, 6.975], [9.479, 8.362, 11.823], [1.895, 8.942, 5.883], [3.169, 4.017, 11.07], [9.952, 2.892, 6.847], [6.951, 3.549, 5.349], [3.434, 4.455, 7.258], [9.718, 8.455, 5.732], [8.378, 7.651, 6.267], [8.434, 2.93, 13.491], [1.843, 3.648, 10.17], [3.227, 8.516, 6.738], [9.902, 9.933, 12.258], [7.009, 3.227, 17.183], [1.852, 0.488, 12.629], [3.613, 6.975, 6.411], [3.628, 1.077, 10.862], [4.534, 3.46, 10.392], [6.135, 9.835, 6.34], [8.589, 6.217, 10.176], [0.512, 7.299, 9.176], [0.096, 7.382, 12.28], [0.296, 9.447, 7.938], [5.799, 5.492, 6.715], [7.183, 3.942, 13.323], [1.276, 9.671, 10.347], [1.463, -0.451, 23.089], [5.298, 8.303, 22.61], [4.582, 6.005, 15.988], [0.095, -0.447, 24.562], [4.014, 6.542, 20.411], [9.3, 1.299, 24.19], [1.463, 6.549, 23.088], [9.3, 8.298, 24.192], [1.102, -0.05, 16.565], [1.321, 8.513, 18.752], [6.758, 8.356, 19.002], [9.241, 3.153, 20.82], [5.343, 6.552, 24.568], [7.581, 6.484, 19.157], [8.155, -0.451, 24.618], [4.926, 4.848, 20.624], [2.575, 1.299, 22.806], [10.495, 4.821, 20.349], [6.107, 1.116, 18.782], [1.23, 2.922, 20.887], [0.096, 6.552, 24.563], [8.155, 3.05, 24.616], [4.048, 8.298, 24.193], [6.712, 6.549, 23.094], [1.211, 4.454, 18.809], [0.048, 4.805, 22.605], [7.713, 3.17, 19.467], [7.823, 1.3, 22.806], [9.915, 4.262, 15.514], [7.943, 7.782, 12.226], [4.871, 1.691, 17.266], [1.463, 3.049, 23.089], [5.03, 8.284, 20.375], [8.155, 6.548, 24.619], [5.344, -0.449, 24.567], [7.824, 4.8, 22.805], [9.357, 7.121, 19.727], [4.892, 1.091, 20.547], [7.826, 8.299, 22.806], [5.344, 3.051, 24.568], [4.047, 4.799, 24.194], [0.641, 1.371, 18.629], [4.27, 8.56, 18.454], [4.048, 1.298, 24.195], [7.77, -0.383, 19.262], [6.551, 6.475, 20.93], [0.049, 8.304, 22.606], [5.297, 4.804, 22.611], [3.953, 9.919, 20.74], [0.095, 3.051, 24.561], [2.903, 3.05, 24.616], [9.609, 1.583, 16.362], [1.146, -0.3, 20.998], [10.244, 1.249, 20.561], [6.409, 3.034, 20.964], [6.712, -0.452, 23.095], [6.477, -0.322, 20.932], [6.133, 4.802, 18.993], [1.06, 6.504, 20.995], [2.903, -0.451, 24.617], [8.54, 3.027, 15.576], [0.048, 1.304, 22.604], [2.576, 8.3, 22.802], [9.226, -0.63, 20.553], [9.299, 4.799, 24.191], [6.712, 3.05, 23.094], [5.297, 1.305, 22.61], [2.337, 2.852, 19.151], [8.623, 1.453, 19.191], [2.902, 6.549, 24.616], [0.286, 8.361, 20.468], [2.575, 4.8, 22.804], [5.719, 4.798, 16.715], [5.857, 3.033, 13.016], [8.822, 4.8, 19.031], [3.862, 3.082, 20.481], [2.728, 9.495, 17.605], [2.61, 8.06, 13.29], [6.062, 8.627, 16.001], [6.962, 4.511, 14.838], [3.919, 3.468, 17.775], [0.303, 6.508, 16.923], [7.279, 0.41, 12.276], [1.705, 2.648, 15.454], [3.464, 1.1, 18.697], [5.966, 6.51, 10.817], [7.083, 6.266, 17.135], [10.474, 4.759, 12.655], [2.638, 8.2, 16.228]]}, "run_times": ["melt and quench of 2 cells with the learned potential PET-MAD, 64 runs (161 atoms): 2,244 to 7,553 s each on 4 vCPUs (AMD EPYC, Intel Xeon).", "r²SCAN relaxation, 122 runs (161 atoms): 326 to 2,683 s each on 16 vCPUs (AMD EPYC, Intel Xeon).", "HSE06 single point, 2 runs (161 atoms): 611 to 837 s each on 16 vCPUs (AMD EPYC)."]}